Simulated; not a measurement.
{"reaction": "[TaF₆]⁻ + F⁻ ⇌ [TaF₇]²⁻", "what": "Binding of F⁻, to give Ta(V) with 7 × fluoride, at a net charge of −2", "ligand": {"name": "fluoride", "as_a_neutral_molecule": "HF", "SMILES_without_its_movable_protons,_and_with_its_donors_numbered": "[F-:1]"}, "about": "An equilibrium in water at 25 °C and infinite dilution, of the sort that decides what wet etches, cleans and polishes dissolve and keep in solution. A complex here has one central atom, and is given in its lowest form found, with whatever number of bound waters that has. Ions and ligands are crossed to fill series, so many of these species would really precipitate, polymerise or react further, or form too slowly to be seen, and none of that is considered.", "series": ["Binding of F⁻, to give M(V) with 7 × fluoride, at a net charge of −2", "Binding of L, with a charge of −1, to give Ta(V) with 7 × L, at a net charge of −2", "Binding of F⁻, to give Ta(V) with n × fluoride, at a net charge of +5 − n"], "method": {"solvent": "There are two models of the water, both inside a continuum. The fuller one gives each solute 12 explicit outer waters, beyond any that are bound to its centre. The other has no outer waters. The continuum has no hydrogen bonds, and hydrates small or highly charged ions too weakly, so without outer waters a reaction that neutralises charge is often too favourable by many powers of ten.", "structures": "The learned potential OrbMol-v2, with a cheap continuum and corrections from DFT, searched the number of bound waters, the donors, the protons' places, the shape and the conformation. The lowest forms were then relaxed in B3LYP-D4 by PySCF, in C-PCM water with SMD's radii, with def2-SVP on H to F, def2-TZVP on heavier atoms (less the main groups' f functions), and diffuse functions on N, chalcogens and halogens. They were ranked by their free energy in ωB97M-V, the main method, less 8 kJ/mol for each bound water, which is our estimate of its gain from outer waters. The lowest was given outer waters, as were any close second and any likely form with one or two more bound waters, which may last only among outer ones. The lowest of those was then taken, by that method and the potential's vibrations, or by DFT's own where those were in doubt. It's used in every method. The model with no outer waters uses the form from which that cluster was begun, which needn't be its own lowest. Except under its clusters, a species is described below as it is with no outer waters.", "outer_waters": "The learned potential searched about 250 arrangements of the outer waters on that form, and B3LYP-D4 relaxed the whole of the likeliest cluster in which the solute keeps its protons and ligands. Its vibrations are from one-sided differences of DFT's forces, less the potential's estimate of their anharmonic error. A solute X has the chemical potential of X(H₂O)₁₂, less that of (H₂O)₁₂ at a twelfth of the liquid's concentration. One minimum so stands for the liquid's many arrangements. Bound waters may come off as it relaxes, which leaves more than 12 outer ones, and those further ones are subtracted at water's own chemical potential. The solute's conformation isn't searched again among the waters, so it may keep an inner hydrogen bond that they would really open. A free ligand, or an ion with only water's ligands, usually has the mean of two or three independent searches. Any CCSD(T) value with outer waters is ωB97M-V's, plus what CCSD(T) changes in the reaction without them, in which each proton is for this counted as H₃O⁺ less H₂O. There is none if a species has another form among the waters.", "free_energies": "All methods share the terms for nuclear motion: a rigid rotor with B3LYP-D4's unscaled harmonic vibrations, from differences of its forces, with Grimme's free-rotor entropy for modes under about 100 cm⁻¹. Small imaginary wavenumbers, which waters' nearly free turns often give, count as real. The terms include the spin's multiplicity and the symmetry number, which for a complex and its clusters is that of its donors on the nearest ideal polyhedron, halved if it's chiral and its ligand isn't. A linear complex has the whole molecule's, if that is larger. Other forms, conformers and orbital degeneracy aren't counted. Solutes are at 1 mol/L, and water is the pure liquid.", "stand_ins": "So it searched again, with a closed-shell element standing in for the centre, for the forms and outer waters of [TaF₆]⁻, and for the forms and outer waters of [TaF₇]²⁻. DFT relaxed both results with the real element, and the second was taken if it was clearly lower or a new form.", "energies": "Final energies are single points by PySCF, in the def2-TZVPD basis with density fitting, in SMD's continuum of water at 25 °C, with SMD18's radii for Br and I and at least 2 Å for each metal. Elements past Kr have def2's scalar-relativistic core potentials, and there is no other relativity, no spin–orbit coupling and no counterpoise correction. The second continuum is C-PCM, with 1.2 times the van der Waals radii (1.32 Å for H, and at least 2.4 Å for metals) and no surface tensions. The values in a vacuum are on the same structures. There most ions with two or more negative charges don't bind their last electrons, which only the basis holds in. CCSD(T) is a composite estimate of its basis limit in a vacuum, with ωB97M-V's solvation energy added: Hartree–Fock in quadruple zeta, MP2's correlation extrapolated from triple and quadruple zeta (both by PySCF), and Psi4's DLPNO-CCSD(T) less its local MP2 in triple zeta, with its normal cut-offs, but for a tight one on pairs and looser ones on triples. The bases are jun-cc-pV(n+d)Z for H, B to F and Al to Cl, cc-pwCVnZ for the d block, and aug-cc-pwCVnZ less its highest diffuse shell for the heavier p block, with core potentials from Cu on. The d block's outer cores and the heavier p block's d shells are correlated, and other cores are frozen. On 14 small reactions of ours, the local approximation was 0.014 eV (0.6% of their mean size) from canonical CCSD(T) on average, and at most 0.04 eV (3%), and bound every complex a little too weakly. The local approximation can err more for a metal's oxo ions than for other species. On seven such reactions it was within 0.04 eV of canonical CCSD(T) for four, and off by 1.0, 2.2 and 2.3 powers of ten for the rest, the last being for HMnO₄'s pKa with no outer waters, which it puts at −2.0 against the canonical −4.3 (about 50% off).", "water": "With outer waters, a water molecule's chemical potential is the step from (H₂O)₁₂ to (H₂O)₁₃, by the means of about 16 searches of each. Without them, it's that of one molecule in the continuum, at 55.34 mol/L.", "properties": "Charges, spins and Wiberg's bond orders are of ωB97M-V's orbitals in SMD, in intrinsic atomic orbitals that are built on the free atoms' Hartree–Fock orbitals. The frontier levels are that calculation's too, where the lowest empty one is often a diffuse state, and the dipole is about the centre of mass.", "tests": "Of 464 species that were searched again with twice the starts, 13 came out over 14 kJ/mol lower with outer waters, which is 2.5 powers of ten in a constant, and 13 as much higher. The largest fall was 25 kJ/mol. Of 925 searches of outer waters on ions that had several, 1 ended over 25 kJ/mol above their middle one, or the lower of two. Such a stray is left out, but wouldn't be noticed in a complex with a ligand, which nearly always has only one. In 189 reactions with no outer waters, ωB97M-V/def2-QZVPPD was 2.9 kJ/mol from the main method on average (4.2% of their free energies' mean size). In 189 reactions with no outer waters, ωB97M-V by Psi4 was 0.9 kJ/mol from the main method on average (1.3% of their free energies' mean size).", "runs": "The runs below include those on rival forms, whose warnings needn't apply to the forms that are used."}, "results": [{"model": "with 12 outer waters", "equation": "[TaF₆]⁻ + F⁻ ⇌ [TaF₇]²⁻", "known_error": "Against 553 binding constants that were measured, or follow from measured constants, ωB97M-V's values with 12 outer waters were 2.5 powers of ten off on average (50% of their mean size), with a mean error of +1.8. The other methods' average misses were: PBE0-D3(BJ) 3.3, r²SCAN-D4 2.9, CCSD(T) 2.5 (on 131). Between like-charged cases that differ only in the ion or the ligand, the 2741 changes were off by 67% of their measured mean size, and 92% of the 1754 of a power of ten or more had the right sign. Within one oxidation state, the 2708 changes were off by 67% of their measured mean size, and 92% of the 1736 of a power of ten or more had the right sign. The check of ωB97M-V, whose marks were 2 powers of ten, 50% and 85%, was missed. For the 270 with a ligand that we class, like this one, as binding by one donor, the mean error was +0.3, with a standard deviation of 1.9. For the 12 with this case's charges, the mean error was −0.8, with a standard deviation of 2.0. For the 44 with this ligand, the mean error was +0.1, with a standard deviation of 1.5. Too few have this ion to give an error for those.", "scatter": "Independent searches of one solute's outer waters scatter by about 6 kJ/mol, which here is a standard deviation of about 1.5 in the value.", "log₁₀ K of binding": {"ωB97M-V": 3.0, "PBE0-D3(BJ)": -0.3, "r²SCAN-D4": 2.4, "CCSD(T)": 2.7}, "agreement": "The 4 methods differ in sign, and span 3.3, or 110% of ωB97M-V's value. They share the structures and the model of the water, whose errors aren't in that spread."}, {"model": "with no outer waters", "equation": "[TaF₆]⁻ + F⁻ ⇌ [TaF₇]²⁻", "known_error": "Against 553 binding constants that were measured, or follow from measured constants, ωB97M-V's values with no outer waters were 9.3 powers of ten off on average (185% of their mean size), with a mean error of +9.3. The other methods' average misses were: PBE0-D3(BJ) 10.0, r²SCAN-D4 10.1, LC-ωPBE-D3(BJ) 10.4, CCSD(T) 9.1 (on 188). Between like-charged cases that differ only in the ion or the ligand, the 2741 changes were off by 121% of their measured mean size, and 93% of the 1754 of a power of ten or more had the right sign. Within one oxidation state, the 2708 changes were off by 120% of their measured mean size, and 93% of the 1736 of a power of ten or more had the right sign. The check of ωB97M-V, whose marks were 2 powers of ten, 50% and 85%, was missed. For the 270 with a ligand that we class, like this one, as binding by one donor, the mean error was +6.9, with a standard deviation of 5.1. For the 12 with this case's charges, the mean error was +3.5, with a standard deviation of 5.4. For the 44 with this ligand, the mean error was +14.4, with a standard deviation of 3.7. Too few have this ion to give an error for those.", "log₁₀ K of binding": {"ωB97M-V": 8.5, "PBE0-D3(BJ)": 7.3, "r²SCAN-D4": 9.6, "LC-ωPBE-D3(BJ)": 6.4, "CCSD(T)": 8.2}, "agreement": "The 5 methods agree in sign, and span 3.2, or 38% of ωB97M-V's value. They share the structures and the model of the water, whose errors aren't in that spread.", "in_another_continuum": {"ωB97M-V in C-PCM": 7.7}}], "free_energy's_parts_kJ_per_mol": {"ωB97M-V energy in a vacuum": 195.0, "ωB97M-V SMD solvation": -268.2, "B3LYP-D4 nuclear motion, with spin and symmetry": 24.6, "total with no outer waters": -48.6, "ωB97M-V change to the model with outer waters": 31.2, "total with 12 outer waters": -17.4}, "species": [{"species": "[TaF₆]⁻", "spin": "singlet", "coordination_number": 6, "shape": "octahedral", "bonds_to_the_centre": [{"donor": "F", "B3LYP-D4_lengths_Å": [1.926, 1.926, 1.926, 1.926, 1.926, 1.926], "ωB97M-V_bond_orders": [0.7, 0.7, 0.7, 0.7, 0.7, 0.7]}], "ωB97M-V_charges_e": {"Ta": 2.26, "F, on average": -0.54}, "ωB97M-V_levels_eV": {"highest filled": -13.323, "lowest empty": 0.944}, "ωB97M-V_dipole_D": 0.01, "ωB97M-V_SMD_solvation_energy_kJ_per_mol": -190.4, "CCSD_T1_diagnostic": 0.0177, "B3LYP-D4_zero_point_energy_kJ_per_mol": 30.6, "B3LYP-D4_symmetric_stretch_of_the_bonds_to_the_centre_cm⁻¹": 661, "symmetry_number": 24, "searched": {"relaxations by the learned potential": 704, "constitutions ranked by DFT": 13, "forms that DFT began to relax": 4}, "its_clusters_with_outer_waters": [{"hydrogen_bonds_given_to_the_outer_waters": 0, "hydrogen_bonds_taken_from_them": 5, "ωB97M-V_charge_on_them_e": -0.15, "B3LYP-D4_bonds_to_the_centre_Å": {"F": [1.909, 1.913, 1.927, 1.929, 1.93, 1.944]}, "ωB97M-V_chemical_potential_less_that_with_no_outer_waters_kJ_per_mol": 26.8}]}, {"species": "F⁻", "spin": "singlet", "ωB97M-V_most_negative_donor's_charge_e": -1.0, "ωB97M-V_levels_eV": {"highest filled": -10.196, "lowest empty": 3.901}, "ωB97M-V_dipole_D": 0.0, "ωB97M-V_SMD_solvation_energy_kJ_per_mol": -358.7, "CCSD_T1_diagnostic": 0.0207, "B3LYP-D4_zero_point_energy_kJ_per_mol": 0.0, "symmetry_number": 1, "its_clusters_with_outer_waters": [{"hydrogen_bonds_given_to_the_outer_waters": 0, "hydrogen_bonds_taken_from_them": 5, "ωB97M-V_charge_on_them_e": -0.36, "ωB97M-V_chemical_potential_less_that_with_no_outer_waters_kJ_per_mol": -73.5}, {"hydrogen_bonds_given_to_the_outer_waters": 0, "hydrogen_bonds_taken_from_them": 4, "ωB97M-V_charge_on_them_e": -0.35, "ωB97M-V_chemical_potential_less_that_with_no_outer_waters_kJ_per_mol": -68.4}, {"hydrogen_bonds_given_to_the_outer_waters": 0, "hydrogen_bonds_taken_from_them": 4, "ωB97M-V_charge_on_them_e": -0.33, "ωB97M-V_chemical_potential_less_that_with_no_outer_waters_kJ_per_mol": -70.5}]}, {"species": "[TaF₇]²⁻", "spin": "singlet", "coordination_number": 7, "shape": "capped trigonal prismatic", "bonds_to_the_centre": [{"donor": "F", "B3LYP-D4_lengths_Å": [1.975, 1.978, 1.978, 1.98, 1.987, 1.989, 2.005], "ωB97M-V_bond_orders": [0.62, 0.61, 0.61, 0.61, 0.6, 0.6, 0.56]}], "ωB97M-V_charges_e": {"Ta": 2.25, "F, on average": -0.61}, "ωB97M-V_levels_eV": {"highest filled": -11.621, "lowest empty": 1.148}, "ωB97M-V_dipole_D": 1.19, "ωB97M-V_SMD_solvation_energy_kJ_per_mol": -817.2, "CCSD_T1_diagnostic": 0.017, "B3LYP-D4_zero_point_energy_kJ_per_mol": 36.0, "B3LYP-D4_symmetric_stretch_of_the_bonds_to_the_centre_cm⁻¹": 604, "symmetry_number": 2, "searched": {"relaxations by the learned potential": 880, "constitutions ranked by DFT": 4, "forms that DFT began to relax": 9}, "B3LYP-D4_harmonic_wavenumbers_cm⁻¹": "4 40 220 230 253 267 275 277 301 353 360 425 445 479 491 497 498 604", "B3LYP-D4_atoms_Å": "Ta 0.000 0.000 0.000; F 0.199 -1.909 0.479; F -0.887 1.597 -0.764; F 0.599 -0.179 -1.874; F -1.234 -0.063 1.545; F 1.967 -0.246 0.163; F -1.626 -0.809 -0.849; F 0.646 1.487 1.150", "its_clusters_with_outer_waters": [{"hydrogen_bonds_given_to_the_outer_waters": 0, "hydrogen_bonds_taken_from_them": 8, "ωB97M-V_charge_on_them_e": -0.35, "B3LYP-D4_bonds_to_the_centre_Å": {"F": [1.944, 1.967, 1.977, 1.979, 1.987, 1.995, 2.036]}, "ωB97M-V_chemical_potential_less_that_with_no_outer_waters_kJ_per_mol": -12.9}], "the_first_cluster's_B3LYP-D4_atoms_Å": "Ta 0.000 0.000 0.000; F -0.017 -1.533 1.196; F -0.659 1.152 -1.465; F 0.968 -0.820 -1.503; F -1.604 0.459 1.093; F 1.877 -0.062 0.649; F -1.430 -1.176 -0.847; F 0.400 1.819 0.670; O -3.199 2.317 -1.638; H -3.257 2.593 -0.693; H -2.276 2.007 -1.719; O 3.198 -2.490 0.858; H 2.785 -1.602 0.884; H 2.877 -2.868 0.000; O -2.184 -3.669 -0.080; H -1.919 -2.750 -0.304; H -2.626 -3.594 0.779; O 0.277 -4.965 0.052; H 0.682 -4.743 0.921; H -0.606 -4.527 0.055; O 1.625 -4.186 2.378; H 2.191 -4.879 2.750; H 2.245 -3.566 1.920; O 2.013 -3.432 -1.436; H 1.569 -2.578 -1.591; H 1.339 -3.991 -0.972; O 2.632 2.873 1.930; H 2.330 3.750 2.209; H 1.856 2.477 1.485; O -3.111 2.845 1.098; H -3.962 2.506 1.462; H -2.497 2.092 1.194; O 5.950 -2.349 0.984; H 4.965 -2.409 0.936; H 6.230 -3.210 1.328; O -3.992 -0.367 -1.545; H -3.845 0.605 -1.614; H -3.084 -0.719 -1.446; O -4.201 -0.665 1.210; H -4.283 -0.603 0.228; H -3.273 -0.398 1.353; O -5.432 1.630 2.063; H -6.197 1.793 1.490; H -5.074 0.753 1.768"}], "run_times": ["a search by a learned potential (OrbMol-v2, with a cheap continuum), with single points by B3LYP-D4 in C-PCM water in PySCF, 2 runs (3 to 13 atoms): 18 to 89 s each on 8 vCPUs (AMD EPYC).", "relaxation of the likeliest forms by B3LYP-D4 in C-PCM water, in PySCF (10 atoms): 107 s on 8 vCPUs (AMD EPYC).", "a search by a learned potential (OrbMol-v2, with a cheap continuum), with single points and forces by B3LYP-D4 in C-PCM water in PySCF (13 atoms): 76 s on 8 vCPUs (AMD EPYC).", "a search by a learned potential (OrbMol-v2, with a cheap continuum and a closed-shell stand-in for the centre), with single points and forces by B3LYP-D4 in C-PCM water in PySCF, 2 runs (10 atoms): 66 to 82 s each on 8 vCPUs (AMD EPYC).", "relaxation of the likeliest forms by B3LYP-D4 in C-PCM water, in PySCF, 4 runs (3 to 8 atoms): 17 to 293 s each on 4 vCPUs (AMD EPYC).", "vibrations by B3LYP-D4 in C-PCM water, in PySCF, 3 runs (3 to 8 atoms): 5 to 176 s each on 4 vCPUs (AMD EPYC).", "def2-TZVPD single points in PySCF, in four functionals in SMD water, and in ωB97M-V also in C-PCM and a vacuum, 8 runs (1 to 8 atoms): 8 to 203 s each on 4 vCPUs (AMD EPYC).", "a search for forms with more bound waters by a learned potential (OrbMol-v2, with a cheap continuum), with single points by B3LYP-D4 in C-PCM water in PySCF (10 atoms): 22 s on 8 vCPUs (AMD EPYC).", "a search of outer waters by a learned potential (OrbMol-v2, with a cheap continuum), 5 runs (37 to 44 atoms): 409 to 762 s each on 32 vCPUs (AMD EPYC).", "relaxation with outer waters by B3LYP-D4 in C-PCM water, in PySCF, 7 runs (37 to 44 atoms): 219 to 1,072 s each on 16 vCPUs (AMD EPYC).", "a search of outer waters by a learned potential (OrbMol-v2, with a cheap continuum), with a closed-shell stand-in for the centre, 2 runs (43 to 44 atoms): 637 to 896 s each on 32 vCPUs (AMD EPYC, Intel Xeon).", "vibrations with outer waters by B3LYP-D4 in C-PCM water, in PySCF, 6 runs (37 to 44 atoms): 590 to 2,296 s each on 32 vCPUs (AMD EPYC).", "def2-TZVPD single points in PySCF, in three functionals in SMD water, 2 runs (43 to 44 atoms): 729 to 808 s each on 16 vCPUs (AMD EPYC, Intel Xeon).", "single point by B3LYP-D4 in C-PCM water, in PySCF (1 atoms): 10 s on 4 vCPUs (AMD EPYC).", "def2-TZVPD single points in PySCF, in three functionals in SMD water, 3 runs (37 atoms): 510 to 528 s each on 8 vCPUs (AMD EPYC).", "a search by a learned potential (OrbMol-v2, with a cheap continuum), with single points by B3LYP-D4 in C-PCM water in PySCF (8 atoms): 43 s on 16 vCPUs (AMD EPYC).", "a search by a learned potential (OrbMol-v2, with a cheap continuum), with single points and forces by B3LYP-D4 in C-PCM water in PySCF (8 atoms): 38 s on 16 vCPUs (AMD EPYC).", "a search by a learned potential (OrbMol-v2, with a cheap continuum and a closed-shell stand-in for the centre), with single points and forces by B3LYP-D4 in C-PCM water in PySCF, 2 runs (8 atoms): 41 to 48 s each on 16 vCPUs (AMD EPYC)."]}